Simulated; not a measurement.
{"formula": "CuV2S4", "space_group": "Fd-3m", "property": "sound speeds, the Debye temperature, and rough estimates of the thermal conductivity", "method": {"name": "Christoffel's equation for sound, starting from the crystal as relaxed in optB86b-vdW", "program": "VASP 6.6.1", "run_in": "optB86b-vdW", "by_quantity": ["Debye temperature, longitudinal speed of sound, transverse speed of sound: optB86b-vdW, from the elastic constants"], "in_general": "The elastic constants, from strained cells in the ground state's own method, give the speeds and the Debye temperature. Cahill's model gives the conductivity of a glass, and Slack's formula a rough one for the crystal, with no scattering calculated and the anharmonicity guessed from Poisson's ratio. In our test on 51 measured crystals, with r²SCAN's elastic constants, Slack's was typically off by a factor of 2.6, either way. The ground state's own program gives the stresses. Our own scripts fit the elastic constants to them, and apply the published formulas.", "caveats": ["The ground state's runs didn't search the filling of the open d or f shell, so a state of lower energy, perhaps with a gap, may have been missed."]}, "structure": {"origin_choice": 2, "cell": {"a": 9.772}, "sites": [["Cu", "8a", 0.125, 0.125, 0.125], ["V", "16d", 0.5, 0.5, 0.5], ["S", "32e", 0.2556, 0.2556, 0.2556]], "relaxed_in": "optB86b-vdW", "starting_structure": "a calculated one from the Materials Project"}, "values": {"longitudinal_sound_speed_of_a_polycrystal_in_km/s": 5.85, "shear_sound_speed_of_a_polycrystal_in_km/s": 2.83, "Debye_mean_of_the_sound_speeds_in_km/s": 3.18, "highest_sound_speed_in_any_direction_in_km/s": 5.85, "lowest_sound_speed_in_any_direction_in_km/s": 2.83, "acoustic_impedance_of_a_polycrystal_in_MRayl": 24.4, "Debye_temperature_from_the_elastic_constants_in_K": 371, "least_lattice_thermal_conductivity_at_300_K_by_Cahill's_model_in_W/(m_K)": 0.87, "lattice_thermal_conductivity_at_300_K_by_Slack's_formula_in_W/(m_K)": null}, "notes_on_the_results": {"notes": ["Sound, from the elastic constants by VASP's optB86b-vdW: in a polycrystal 5.85 km/s lengthwise and 2.83 in shear, from a bulk modulus of 98.2 GPa, a shear modulus of 33.6 GPa and a density of 4.18 g/cm³. Its acoustic impedance is 24.4 MRayl.", "The three waves' speeds in km/s are 5.85, 2.83 and 2.83 along a. Over all directions they range from 2.83 to 5.85.", "Debye temperature: 371 K, from a mean speed of 3.18 km/s, which is over the single crystal's directions and weights the slowest waves most.", "Cahill's model gives 0.87 W/(m K) at 300 K for the conductivity that its lattice would have as a glass, which is roughly the least that it could have.", "In optB86b-vdW it is a metal, whose electrons carry and scatter heat, so Slack's estimate is left out."]}, "run_times": {"this_calculation": ["The learned potential PET-OMat, finite-difference Hessian to precondition DFT's relaxation, 5 runs (14 atoms): 9 to 13 s each on 4 vCPUs (Intel Xeon), summing to 53 s.", "VASP, optB86b-vdW relaxation in a fixed cell for the elastic constants, 5 runs (14 atoms, 9×9×9 k-mesh, spin-polarised): from 17 min (2 steps) to 92 min (3 steps) on 16 vCPUs, summing to 4.3 h.", "Together these used 69 vCPU-hours."]}}